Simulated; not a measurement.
{"formula": "KClO4", "space_group": "Pnma", "property": "refractive index and optical absorption", "method": {"name": "r²SCAN by independent particles, moved to HSE06's gap, without excitons, local fields, phonons or spin–orbit coupling", "program": "dft", "known_error": "In our tests on 54 crystals with direct gaps over 1.2 eV, it missed the refractive index measured below the gap by 3% on average, while Abbe numbers were about a quarter too high, and absorption near the edge was often only half the measured."}, "notes": ["The onsets share the error of HSE06's gap. In our tests on 19 crystals other than halides to which it gave over 6 eV, HSE06 missed the measured gap, mostly an edge of absorption, by 0.65 eV on average, and was usually too narrow.", "The remaining notes are on the crystal's structure and ground state.", "The gap in r²SCAN is typically 20 to 30% too narrow, by our tests."], "caution": "The crystal's structure or ground state is in some doubt; see the notes after the results.", "structure": {"cell": {"a": 8.788, "b": 5.636, "c": 7.238}, "sites": [["K", "4c", 0.1807, 0.25, 0.1593], ["Cl", "4c", 0.0701, 0.25, 0.6874], ["O", "4c", 0.1951, 0.25, 0.5571], ["O", "4c", 0.4264, 0.25, 0.9084], ["O", "8d", 0.0809, 0.0406, 0.8041]], "relaxed_in": "r²SCAN", "starting_structure": "a measured one from the Crystallography Open Database"}, "values": {"refractive_index_at_long_wavelengths": 1.55, "electronic_permittivity": 2.41, "refractive_index_at_589_nm": 1.56, "refractive_index_at_589_nm_by_polarisation": {"along a": 1.57, "along b": 1.56, "along c": 1.56}, "birefringence_at_long_wavelengths": 0.008, "birefringence_at_589_nm": 0.009, "abbe_number": 80, "onset_of_direct_absorption_at_1_per_μm_eV": 8.92, "onset_above_band_gap_eV": 0.92, "onset_of_direct_absorption_at_10_per_μm_eV": 9.28, "direct_absorption_at_589_nm_per_μm": 0, "efficiency_of_an_ideal_solar_cell_0.5_μm_thick_by_direct_absorption_percent": 0.0}, "measured": ["Measured: refractive index 1.4737 (orthorhombic, at 589 nm, single value).", "Measured: refractive index 1.4737 (orthorhombic).", "Measured: refractive index 1.4717.", "Measured: refractive index 1.471 (at 589 nm).", "Measured: refractive index 1.4737 (orthorhombic, anisotropic crystal)."], "ground_state": {"method": "r²SCAN", "program": "dft", "energy_above_hull_meV_per_atom": 28, "magnetic_order": "none"}, "notes_on_the_results": {"notes": ["Every transition is moved up by 1.25 eV, which makes the least direct gap 8.04 eV, as in HSE06. The band gap in HSE06 is 8.00 eV, and without phonons nothing is absorbed between the two.", "The transition across r²SCAN's least direct gap, at Γ, is forbidden or nearly so: its Kane energy 2|p|²/m is under 0.01 eV. The first transition at that point whose mean Kane energy is 1 eV or more lies 1.43 eV higher.", "Direct absorption that is under 1 per μm, but can still matter in a thick piece, begins at the least direct gap of 8.04 eV.", "The polarisations' onsets lie close together: their spread, from where one reaches 1 per μm to where all do, is 0.07 eV.", "Up to 15 eV, the mean ε₂, smoothed, has peaks of 4.3 at 10.2 eV and 4.3 at 13.0 eV.", "The remaining notes are on the crystal's structure and ground state.", "Only estimates put some other structures of this formula higher, so one may still be lower. They rest partly on a stored DFT result in the DFT code's r²SCAN+rVV10, shifted by a fit to the scale of the DFT code's r²SCAN, and partly on structures that a learned potential relaxed, and DFT didn't."]}, "run_times": {"this_property": ["HSE06 single point with band energies (24 atoms, 16 k-points, bands at 2 k-points): 21 s on 16 vCPUs (AMD EPYC).", "r²SCAN single point with independent-particle optics, 2 runs (24 atoms, 48 k-points): 46 s (1 k-point for the optics, 56 empty bands) and 15 min (86 empty bands) on 4 vCPUs (Intel Xeon).", "Together these used 69 vCPU-minutes."]}}